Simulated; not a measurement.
{"formula": "AgZn2AlSe4", "space_group": "I-42m", "property": "refractive index and optical absorption", "method": {"name": "r²SCAN by independent particles, moved to HSE06's gap, without excitons, local fields, phonons or spin–orbit coupling", "program": "dft", "known_error": "In our tests on 54 crystals with direct gaps over 1.2 eV, it missed the refractive index measured below the gap by 3% on average, while Abbe numbers were about a quarter too high, and absorption near the edge was often only half the measured."}, "notes": ["The onsets share the error of HSE06's gap. In our tests on 80 compounds of Cu or Ag, HSE06 missed the measured gap by 0.35 eV on average, and was usually too narrow.", "The remaining notes are on the crystal's structure and ground state.", "r²SCAN puts Cu's and Ag's filled d levels too high, so such a compound's gap is typically 0.6 to 1.1 eV too narrow, and can close."], "caution": "Some of these results are doubtful; see the notes after them.", "values": {"refractive_index_at_long_wavelengths": 2.46, "electronic_permittivity": 6.03, "refractive_index_at_589_nm": 2.65, "refractive_index_at_589_nm_by_polarisation": {"across c": 2.65, "along c": 2.66}, "birefringence_at_long_wavelengths": 0.017, "birefringence_at_589_nm": 0.009, "abbe_number": null, "onset_of_direct_absorption_at_1_per_μm_eV": 2.32, "onset_above_band_gap_eV": 0.11, "onset_of_direct_absorption_at_10_per_μm_eV": 3.56, "direct_absorption_at_589_nm_per_μm": 0, "efficiency_of_an_ideal_solar_cell_0.5_μm_thick_by_direct_absorption_percent": 15.7}, "structure": {"cell": {"a": 5.814, "c": 11.204}, "sites": [["Ag", "2a", 0, 0, 0], ["Zn", "4d", 0, 0.5, 0.25], ["Al", "2b", 0, 0, 0.5], ["Se", "8i", 0.2328, 0.2328, 0.3714]], "relaxed_in": "r²SCAN", "starting_structure": "a calculated one, made by putting other elements into a structure from the Materials Project or the Crystallography Open Database and relaxing it with the learned potential PET-OMat"}, "ground_state": {"method": "r²SCAN", "program": "dft", "energy_above_hull_meV_per_atom": 10, "magnetic_order": "none"}, "notes_on_the_results": {"notes": ["Every transition is moved up by 0.55 eV, which makes the least direct gap 2.21 eV, as in HSE06. That is also its band gap.", "The transition across r²SCAN's least direct gap, at Γ, is allowed: its Kane energy 2|p|²/m is 3.1 eV, as a mean over polarisations (0.00 across c and 9.3 along c). Another strong transition lies only 0.11 eV higher, and isn't counted.", "Some polarisation reaches 1 per μm at 2.24 eV, and at 2.35 eV all of them do, a spread of 0.11 eV. By axis, it is first reached at 2.35 eV across c and 2.24 eV along c.", "Up to 9 eV, the mean ε₂, smoothed, has peaks of 9.4 at 5.6 eV and 9.6 at 6.9 eV.", "The mean index rises by 0.1605 from 656 to 486 nm, for an Abbe number of 10.3, which doesn't count, since the crystal absorbs at or near those wavelengths.", "Sunlight (AM1.5G) offers 10.4 mA/cm² above the band gap of 2.21 eV, of which a film 500 nm thick on a mirror, with no reflection at its front, absorbs 8.9. With only the radiative loss of a perfect absorber with that gap, a film's efficiency would be 15.7%.", "Spin–orbit coupling, which is left out, narrows the band gap by 0.06 eV, and may move the onsets by as much."]}, "run_times": {"this_property": ["HSE06 single point with band energies (8 atoms, 75 k-points, bands at 3 k-points): 34 s on 16 vCPUs (AMD EPYC).", "r²SCAN single point with independent-particle optics, 2 runs (8 atoms, 5×5×5 k-mesh): 26 s (1 k-point for the optics, 15 empty bands) and 4.1 min (36 empty bands) on 4 vCPUs (Intel Xeon).", "Together these used 27 vCPU-minutes."]}}